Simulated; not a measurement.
{"formula": "ZnC2O4", "space_group": "P2_1/c", "property": "Seebeck coefficient against doping and temperature", "of": {"carriers": "electrons"}, "method": {"name": "Boltzmann equation at a constant relaxation time, on HSE06's bands with spin–orbit coupling, as our own script fitted them to its levels and r²SCAN's", "program": "The DFT code and BoltzTraP2 26.3.1", "known_error": "In our only tests with gaps over 1 eV in r²SCAN, on three oxides and TiCoSb, whose gaps reach 2.2 eV, it fell short of all 14 measured coefficients, typically by a third."}, "notes": ["BoltzTraP2 interpolated the bands from 286 k-points that symmetry leaves distinct, and misses further points near the edges by about 2 meV.", "Each mass is that of one parabolic band with as many electrons and the same conductivity or Seebeck coefficient.", "The values without an axis are for grains of all orientations side by side. In so low a symmetry the axes are the conductivity's principal ones, which are found anew at each doping and temperature.", "While one sign of carrier conducts, the coefficient depends on how the relaxation time changes with energy, and not on its length. The second set of values has scattering in proportion to the density of states, which in doped crystals missed measurements by more, nearly always falling short, and sometimes had the wrong sign.", "Doping only moves the Fermi level in the static crystal's bands, which is crude at 10²¹ per cm³. Phonon drag and polarons are left out, and whether the crystal can be so doped or so heated isn't calculated.", "The remaining notes are on the crystal's structure and ground state.", "The gap in r²SCAN is typically 20 to 30% too narrow, by our tests."], "caution": "Some of these results are doubtful; see the notes after them.", "structure": {"cell": {"a": 5.331, "b": 5.118, "c": 6.132, "beta": 119.68}, "sites": [["Zn", "2a", 0, 0, 0], ["C", "4e", 0.4554, 0.1182, 0.9101], ["O", "4e", 0.2015, 0.2029, 0.8223], ["O", "4e", 0.3574, 0.7099, 0.6351]], "relaxed_in": "r²SCAN", "starting_structure": "a calculated one from the Materials Project"}, "values": {"net_doping_per_cm3": [1e+18, 1e+19, 1e+20, 1e+21], "seebeck_coefficient_microvolt_per_K": {"300 K": [-743, -544, -348, -161], "600 K": [-813, -615, -416, -220], "900 K": [-842, -644, -446, -247]}, "seebeck_coefficient_with_scattering_by_density_of_states_microvolt_per_K": {"300 K": [-672, -475, -283, -123], "600 K": [-781, -582, -385, -198], "900 K": [-828, -630, -432, -237]}, "seebeck_coefficient_by_axis_microvolt_per_K": {"best conducting": {"300 K": [-746, -548, -350, -161], "600 K": [-811, -613, -415, -218], "900 K": [-838, -640, -441, -242]}, "second": {"300 K": [-739, -540, -344, -158], "600 K": [-813, -615, -416, -221], "900 K": [-847, -648, -450, -252]}, "third": {"300 K": [-741, -543, -348, -168], "600 K": [-819, -620, -422, -226], "900 K": [-846, -648, -450, -250]}}, "conductivity_over_relaxation_time_1e18_per_ohm_m_s": {"300 K": [0.0096, 0.096, 0.95, 8.9], "600 K": [0.0079, 0.079, 0.79, 7.5], "900 K": [0.0068, 0.068, 0.67, 6.5]}, "conductivity_over_relaxation_time_by_axis_1e18_per_ohm_m_s": {"best conducting": {"300 K": [0.015, 0.15, 1.4, 14], "600 K": [0.012, 0.12, 1.2, 11], "900 K": [0.01, 0.1, 1.0, 9.7]}, "second": {"300 K": [0.0096, 0.096, 0.95, 8.7], "600 K": [0.0078, 0.078, 0.77, 7.4], "900 K": [0.0067, 0.067, 0.67, 6.5]}, "third": {"300 K": [0.0046, 0.046, 0.46, 4.2], "600 K": [0.0039, 0.039, 0.39, 3.8], "900 K": [0.0035, 0.035, 0.34, 3.3]}}, "fermi_level_above_the_conduction_band_bottom_eV": {"300 K": [-0.15, -0.1, -0.03, 0.04], "600 K": [-0.37, -0.25, -0.13, 0.0], "900 K": [-0.6, -0.43, -0.25, -0.06]}, "conductivity_mass_in_electron_masses": {"300 K": [2.9, 2.9, 3.0, 3.2], "600 K": [3.6, 3.6, 3.6, 3.7], "900 K": [4.2, 4.2, 4.2, 4.3]}, "seebeck_mass_in_electron_masses": {"300 K": [6.9, 6.9, 6.9, 6.8], "600 K": [5.9, 5.9, 5.9, 5.7], "900 K": [5.0, 5.0, 5.0, 4.8]}, "highest_power_factor_over_relaxation_time_1e10_W_per_m_K2_s": {"300 K": 23, "600 K": 36, "900 K": 40}, "doping_at_that_power_factor_per_cm3": {"300 K": 1e+21, "600 K": 1e+21, "900 K": 1e+21}, "seebeck_coefficient_at_that_power_factor_microvolt_per_K": {"300 K": -161, "600 K": -220, "900 K": -247}, "gap_of_these_bands_eV": 5.18}, "ground_state": {"method": "r²SCAN", "program": "dft", "energy_above_hull_meV_per_atom": 81, "magnetic_order": "none"}, "notes_on_the_results": {"notes": ["The bands are r²SCAN's, corrected by a fit to HSE06's own levels at 53 k-points. Near the edges the fit misses a point that is left out of it by about 3 meV, on average.", "The bands have a gap of 5.18 eV, against a gap of 3.72 eV in r²SCAN with spin–orbit coupling.", "Within 0.3 eV of their bottom, the conduction bands have minima at the zone-boundary point k = (0, 0.5, 0.5) (one valley, shared by 2 bands) and at Γ (one valley, 0.01 eV higher). Here k is in the reciprocal axes of the conventional cell. Valleys with a barrier of under 15 meV between them count as one.", "The highest power factor is sought among the dopings of 10¹⁷ to 10²¹ per cm³ that give the coefficient the carriers' own sign, and leave the Fermi level within 0.5 eV of the gap. At 300, 600 and 900 K it is still rising at one of those limits."]}, "run_times": {"this_property": ["r²SCAN+SOC single point with band energies, 5 runs (14 atoms, 72 k-points): from 7 s (bands at 9 k-points) to 21 s (bands at 115 k-points) on 16 vCPUs (AMD EPYC), summing to 75 s.", "Gaussian-process model of a hybrid's correction to the bands, 3 runs: 1 to 2 s each on 4 vCPUs (AMD EPYC), summing to 4 s.", "HSE06+SOC single point with band energies, 2 runs (14 atoms, 30 k-points, light settings): 47 s (bands at 18 k-points) and 54 s (bands at 23 k-points) on 16 vCPUs (AMD EPYC).", "BoltzTraP2, band interpolation and Boltzmann transport (14 atoms, 6 bands, 286 irreducible k-points): 5 s on 4 vCPUs (AMD EPYC).", "BoltzTraP2, band interpolation and search for valleys (14 atoms, 6 bands, 286 irreducible k-points): 2 s on 4 vCPUs (AMD EPYC).", "Together these used 48 vCPU-minutes."]}}